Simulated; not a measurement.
{"formula": "K3BN2", "space_group": "R-3c", "property": "orbital make-up of the electronic states", "method": {"name": "r²SCAN, with Löwdin's projections of the states", "program": "our DFT code", "known_error": "In our tests on 61 crystals, our DFT code and VASP agreed within 0.05 eV on a centre and 1 point on a share nine times in ten, but another choice of orbitals often changes a share by 10 to 60% of itself, and typically moves a centre by 0.1 eV, or by 0.3 for an early metal's d and 0.7 for a metal's p."}, "notes": ["Our DFT code projects the states on free atoms' orbitals, made orthogonal by Löwdin's method, and our own script averages over energy, so counts and shares are approximate.", "A shell's centre is the mean energy of the middle 80% of its filled states, over all its element's atoms, and its marks are the means around their 10% and 90% points. Its count includes its share of the bonds, so a formally empty shell has one too.", "What a shell has below the lowest energy that is counted, as in the 2s bands of N, O and F, is left out, so its count can be short.", "Energies are from the valence-band top, and states are counted down to −12 eV, or −17 for K 3p. A shell may have gaps between its marks, so its centre is a mean and needn't be a level. Weight in a distant band can pull a mark far out, and the centre too.", "The shares of the highest filled and the lowest empty state are means over any states that are degenerate with them. Those within 0.3 eV can differ, since a flatter band nearby can outweigh that state.", "The remaining notes are on the crystal's structure and ground state.", "The gap in r²SCAN is typically 20 to 30% too narrow, by our tests."], "caution": "Some of these results are doubtful; see the notes after them.", "values": {"filled_shells": {"K 3p": {"electrons_per_atom": 6.0, "centre_eV": -13.96, "lower_mark_eV": -14.6, "upper_mark_eV": -13.5}, "B 2p": {"electrons_per_atom": 1.6, "centre_eV": -2.43, "lower_mark_eV": -2.7, "upper_mark_eV": -2.3}, "N 2p": {"electrons_per_atom": 4.4, "centre_eV": -1.59, "lower_mark_eV": -3.3, "upper_mark_eV": -0.1}}, "shares_within_0.3_eV_of_the_valence_band_top_percent": {"N 2p": 92, "the rest": 8}, "shares_within_0.3_eV_of_the_conduction_band_bottom_percent": {"N 2p": 1, "the rest": 98}, "shares_of_the_highest_filled_state_percent": {"N 2p": 94, "the rest": 6}, "shares_of_the_lowest_empty_state_percent": {"the rest": 100}}, "structure": {"cell": {"a": 7.702, "c": 13.379}, "sites": [["K", "18e", 0.2676, 0, 0.25], ["B", "6b", 0, 0, 0], ["N", "12c", 0, 0, 0.101]], "relaxed_in": "r²SCAN", "starting_structure": "a calculated one from the Alexandria database"}, "ground_state": {"method": "r²SCAN", "program": "our DFT code", "energy_above_hull_meV_per_atom": 0, "magnetic_order": "none"}, "notes_on_the_results": {"notes": ["The highest energy at which K 3p holds most of the states is −13.34 eV, with no empty range between that and the next filled states.", "The rest of the states lies in shells that aren't named, such as most elements' outer s, or in no orbital, as between the atoms. At the conduction-band bottom it is so large that the named shells are a poor description. Most metals' empty p shells aren't projected on, so their neighbours' counts and shares take in part of that weight."]}, "run_times": {"this_property": ["Our DFT code, r²SCAN single point with density of states (12 atoms, 5×5×5 k-mesh, 10×10×10 k-mesh for the density of states): 20 s on 16 vCPUs (Intel Xeon)."]}}